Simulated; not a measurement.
{"formula": "Sm3MnGaS7", "space_group": "P6_3", "property": "effective masses", "method": {"name": "r²SCAN without spin–orbit coupling or phonons, as the bare bands' conductivity masses, averaged over each edge's carriers at 300 K", "program": "Our DFT code and BoltzTraP2 26.3.1", "known_error": "We have no test on magnets, whose masses depend strongly on the functional."}, "notes": ["A carrier's mass is the harmonic mean over directions.", "The distance to the next band is the least at one k-point, among the states within 0.1 eV of the edge.", "Real 4f levels, which are left out, can lie within the gap, and then take the place of a band edge.", "Spin–orbit coupling splits a degenerate valence top, and can make the holes' density-of-states mass lighter.", "The moments are held in their order, which a real crystal may have lost at 300 K. Another order, even of nearly the same energy, can halve or double a heavy mass.", "Coordinates of k are in the reciprocal axes of the conventional cell.", "The remaining notes are on the crystal's structure and ground state.", "Sm is calculated as trivalent, with its 4f electrons held in the core, so their moment and levels are left out. Its PAW file is pslibrary's, regenerated with an added f projector that was set by agreement with VASP.", "Sm's empty 4f level may really lie below the conduction band, and narrow the gap.", "r²SCAN can choose the wrong magnetic order, or give one to a crystal that really has none."], "caution": "The crystal's structure or ground state is in some doubt; see the notes after the results.", "values": {"electron_mass_mₑ": 2.5, "electron_masses_by_direction_mₑ": {"in the ab plane": 4.6, "along c": 1.3}, "electron_density_of_states_mass_mₑ": 3.4, "effective_density_of_conduction_states_at_300_K_per_cm3": 1.6e+20, "conduction_bottom_at": "near k = (0.31, 0.34, 0.43)", "distance_to_the_next_conduction_band_of_its_spin_eV": 0.01, "hole_mass_mₑ": 2.3, "hole_masses_by_direction_mₑ": {"in the ab plane": 2.4, "along c": 2.1}, "hole_density_of_states_mass_mₑ": 3.8, "effective_density_of_valence_states_at_300_K_per_cm3": 1.8e+20, "valence_top_at": "A", "distance_to_the_next_valence_band_of_its_spin_eV": 0.0}, "structure": {"cell": {"a": 9.863, "c": 6.159}, "sites": [["Sm", "6c", 0.1511, 0.3781, 0], ["Mn", "2a", 0, 0, 0.31], ["Ga", "2b", "1/3", "2/3", 0.4223], ["S", "2b", "1/3", "2/3", 0.7868], ["S", "6c", 0.1, 0.2398, 0.5751], ["S", "6c", 0.0928, 0.5728, 0.2692]], "relaxed_in": "r²SCAN", "starting_structure": "a calculated one from the Materials Project"}, "ground_state": {"method": "r²SCAN", "program": "our DFT code", "energy_above_hull_meV_per_atom": 0, "magnetic_order_without_4f_moments": "antiferromagnetic"}, "notes_on_the_results": {"notes": ["Two bands of one spin meet at the valence top.", "The remaining notes are on the crystal's structure and ground state.", "Without a U, the gap in r²SCAN of a compound with moments on an open d shell can be several times too narrow."]}, "run_times": {"this_property": ["Our DFT code, r²SCAN single point with band energies, 6 runs (24 atoms, 96 k-points, spin-polarised): from 36 s (bands at 2 k-points) to 3.2 min (bands at 320 k-points) on 16 vCPUs (AMD EPYC), summing to 13 min.", "BoltzTraP2, band interpolation and Boltzmann transport (24 atoms, 10 bands, 484 irreducible k-points): 5 s on 4 vCPUs (AMD EPYC).", "Together these used 3.5 vCPU-hours."]}}